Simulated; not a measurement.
{"formula": "GaBi3", "space_group": "Pm-3m", "property": "relaxed structure and formation energy", "method": {"name": "r²SCAN+rVV10", "program": "dft"}, "notes": ["A learned potential took the relaxation's first steps, and DFT finished it. No distortion of lower symmetry was looked for, except any that an order of spins or orbitals brings, so the crystal may be unstable against one.", "The values with spin–orbit coupling rest on a further run, with no atom moved. All the others leave it out.", "The hull is built from a list of measured and predicted phases of these elements, in the same method. Most of those were relaxed by a learned potential and then loosely by DFT, which in a few left the potential's cell as it was.", "Without spin–orbit coupling, which lowers free atoms of Tl, Pb, Bi and Po, the cohesive energy is too high.", "The states at the Fermi level are averaged over about 0.1 eV.", "The formation energy is relative to α-Ga and rhombohedral Bi.", "Our list of phases has no other structure of this formula, so none was compared.", "The relaxed crystal is itself among the listed phases, one from the Materials Project."], "structure": {"cell": {"a": 4.855}, "sites": [["Ga", "1a", 0, 0, 0], ["Bi", "3c", 0, 0.5, 0.5]], "relaxed_in": "r²SCAN+rVV10", "before_relaxation": {"source": "a calculated one from the Materials Project", "space_group": "Pm-3m", "cell": {"a": 4.918}, "sites": [["Ga", "1a", 0, 0, 0], ["Bi", "3c", 0, 0.5, 0.5]]}}, "values": {"formation_energy_eV_per_atom": 0.224, "energy_above_hull_meV_per_atom": 224, "cohesive_energy_eV_per_atom": 2.44, "band_gap_eV": 0.0, "states_at_fermi_level_per_eV_per_atom": 0.44, "unenhanced_sommerfeld_coefficient_mJ_per_K2_per_mol_of_atoms": 1.03, "density_g_per_cm3": 10.11, "volume_Å3_per_atom": 28.6, "magnetic_order": "none", "formation_energy_with_spin_orbit_eV_per_atom": 0.234, "band_gap_with_spin_orbit_eV": 0.0, "states_at_fermi_level_with_spin_orbit_per_eV_per_atom": 0.58, "dimensions_of_bonding": 3, "is_polar": false, "nearest_neighbours_Å": {"Ga–Bi": 3.43}, "neighbours": {"Ga": "12 Bi at 3.43 Å [cuboctahedron]", "Bi": "4 Ga at 3.43 Å and 8 Bi at 3.43 Å [cuboctahedron]"}, "lowest_mixture_of_other_formulas": [{"formula": "Bi", "share_of_atoms": 0.75}, {"formula": "Ga", "share_of_atoms": 0.25}], "energy_above_that_mixture_meV_per_atom": 224}, "notes_on_the_results": {"notes": ["No moments survive from a start with parallel spins."], "on_the_method": {"known_error": "On compounds with a large volume per atom in our tests, it missed measured formation enthalpies by 0.06 eV per atom and volumes by 1.7% on average. Its competing phases and elements may have used any of our builds. Put on one zero, their energies agreed within 0.13 meV per atom in nine of ten, but about one magnetic run in fifty ended in another state."}}, "run_times": {"relaxation_and_ground_state": ["The learned potential PET-MAD, first guess at the structure, which DFT may not use (4 atoms): 15 s on 4 vCPUs (AMD EPYC).", "r²SCAN+rVV10 single point, 3 runs (4 atoms): from 5 s (7×7×7 k-mesh, spin-polarised, light settings) to 10 s (5×5×5 k-mesh, spin-polarised) on 4 vCPUs (Intel Xeon), summing to 22 s.", "r²SCAN+rVV10 relaxation (4 atoms, 500 k-points, 4 steps): 9 s on 4 vCPUs (Intel Xeon).", "r²SCAN+rVV10 relaxation (4 atoms, 2,048 k-points, 4 steps): 9 s on 16 vCPUs (Intel Xeon).", "r²SCAN+rVV10 single point with band energies (4 atoms, 500 k-points, bands at 85 k-points): 16 s on 4 vCPUs (Intel Xeon).", "r²SCAN+rVV10 single point with density of states (4 atoms, 1,372 k-points): 18 s on 4 vCPUs (Intel Xeon).", "r²SCAN+rVV10+SOC single point with density of states (4 atoms, 1,372 k-points): 11 s on 16 vCPUs (Intel Xeon).", "Together these used 11 vCPU-minutes."]}}